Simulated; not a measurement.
{"formula": "Nb4Co5Bi5", "space_group": "I-4", "property": "electric field gradients and quadrupole couplings", "method": {"name": "r²SCAN", "program": "dft", "known_error": "In our tests on 74 crystals, 83 quadrupole couplings of various elements lay typically 10% from the measured ones, and within 25% four times in five, though small ones can be far off."}, "notes": ["The gradients are for atoms at rest. Vzz is the tensor's principal value of largest size. A coupling is the size of eQVzz/h, for the isotope's tabulated quadrupole moment Q (Stone, IAEA, INDC(NDS)-0833, 2021, and for Bi arXiv:2503.19488). A site's number counts its element's sites in the structure's order. The gradients are calculated with harder PAW data than usual, which can change the gradients at elements other than Bi by about a tenth.", "Spin–orbit coupling is left out, which can move the gradients at and beside Bi. In our tests it moved some heavy elements' by next to nothing, and Bi's in Bi₂Se₃ by over half.", "The remaining notes are on the crystal's structure and ground state.", "r²SCAN puts the magnetic metals Cr, Fe and Co too low in energy beside many of their compounds, so one that has been made can seem unstable, most of all where that element is among its competing phases."], "caution": "Some of these results are doubtful; see the notes after them.", "values": {"sites": {"Nb": {"Vzz_1e21_V_per_m2": -1.07, "asymmetry": 0.19, "isotope": "93Nb", "quadrupole_coupling_size_MHz": 8.31, "highest_NQR_line_MHz": 1.38}, "Co1": {"Vzz_1e21_V_per_m2": -0.85, "asymmetry": 0.0, "isotope": "59Co", "quadrupole_coupling_size_MHz": 8.6, "highest_NQR_line_MHz": 1.84}, "Co2": {"Vzz_1e21_V_per_m2": -3.27, "asymmetry": 0.4, "isotope": "59Co", "quadrupole_coupling_size_MHz": 33.2, "highest_NQR_line_MHz": 7.0}, "Bi1": {"Vzz_1e21_V_per_m2": 21.7, "asymmetry": 0.0, "Vzz_axis": "along c", "isotope": "209Bi", "quadrupole_coupling_size_MHz": 222, "highest_NQR_line_MHz": 37.0}, "Bi2": {"Vzz_1e21_V_per_m2": -21.2, "asymmetry": 0.82, "Vzz_axis": "at 81° to its shortest bond (to Co)", "isotope": "209Bi", "quadrupole_coupling_size_MHz": 216, "highest_NQR_line_MHz": 33.9}}}, "structure": {"cell": {"a": 9.466, "c": 6.047}, "sites": [["Nb", "8g", 0.0947, 0.198, 0.2582], ["Co", "2a", 0, 0, 0], ["Co", "8g", 0.1074, 0.7162, 0.4715], ["Bi", "2c", 0, 0.5, 0.25], ["Bi", "8g", 0.0888, 0.2226, 0.7603]], "relaxed_in": "r²SCAN", "starting_structure": "a calculated one from the Open Quantum Materials Database"}, "ground_state": {"method": "r²SCAN", "program": "dft", "energy_above_hull_meV_per_atom": 67, "magnetic_order": "none"}, "notes_on_the_results": {"notes": ["By Löwdin's projections, Bi1's p orbital along the axis of Vzz holds 1.18 electrons, and the two across it 1.21 each on average; Bi2's p orbital along the axis of Vzz holds 1.24 electrons, and the two across it 1.16 each on average. These counts move charge from anions to cations, so they compare only between sites with like neighbours, and to about 0.03 electron. In our tests an imbalance of under 0.2 electron followed the gradient poorly.", "Where the asymmetry is near 1, Vzz's sign and axis say little.", "The remaining notes are on the crystal's structure and ground state.", "Spin–orbit coupling narrows the gap in r²SCAN little, if at all. In our tests on such compounds of Pb, Bi or Po, that gap was typically 20 to 30% narrower than HSE06's, which may itself be too wide."]}, "run_times": {"this_property": ["r²SCAN single point with electric field gradients (14 atoms, 160 k-points, 800 eV cutoff): 2.0 min on 4 vCPUs (AMD EPYC).", "r²SCAN single point (14 atoms, 160 k-points): 50 s on 4 vCPUs (AMD EPYC).", "Together these used 11 vCPU-minutes."]}}